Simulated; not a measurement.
{"formula": "Ni6SiS2", "space_group": "I4mm", "property": "magnetic ground state among collinear orders", "method": {"name": "r²SCAN", "program": "dft", "known_error": "On metals of V to Ni other than oxides and halides in our tests, it told rightly whether a magnet has a net moment or is an antiferromagnet in 82 of 96, made strong magnets' net moments 14% too large on average, and gave moments to 13 of 22 that have no magnetic order. Its competing phases and elements may have used any of our builds. Put on one zero, their energies agreed within 0.13 meV per atom in nine of ten, but about one magnetic run in fifty ended in another state."}, "notes": ["The moments are spins alone, and a site's is that within a sphere whose radius is about 0.4 of its atom's shortest bond.", "A label such as Ni2 counts that element's sites, in the structure's order.", "Plain r²SCAN's moments in the antiferromagnetic metals that we tested were about right where the measured ones are large, but 1 to 2 μB too high where those are about 2 μB or less. Plain r²SCAN also gives moments, small or large, to many metals that have no magnetic order."], "caution": "Some of these results are doubtful; see the notes after them.", "structure": {"cell": {"a": 3.484, "c": 17.706}, "sites": [["Ni", "2a", 0, 0, 0], ["Ni", "2a", 0, 0, 0.292], ["Ni", "4b", 0, 0.5, 0.0973], ["Ni", "4b", 0, 0.5, 0.4022], ["Si", "2a", 0, 0, 0.4981], ["S", "2a", 0, 0, 0.1723], ["S", "2a", 0, 0, 0.8188]], "relaxed_in": "r²SCAN", "starting_structure": "a calculated one, made by putting other elements into a structure from the Materials Project or the Crystallography Open Database and relaxing it with the learned potential PET-OMat"}, "values": {"magnetic_order": "antiferromagnetic", "kind_of_order_is_decided_in_this_method": true, "net_moment_μB_per_formula_unit": 0.0, "site_moments_μB": {"Ni2": [0.37, -0.37]}, "list_of_orders": [{"order": "the ground state's order (spins opposed in half of the Ni2–Ni2 pairs at 3.48 Å and all at 4.93 Å)", "energy_meV_per_magnetic_atom": -1.5}, {"order": "weak moments (0.1 μB on Ni)", "energy_meV_per_magnetic_atom": 0}, {"order": "no moments", "energy_meV_per_magnetic_atom": 1.4}]}, "ground_state": {"method": "r²SCAN", "program": "dft", "energy_above_hull_meV_per_atom": 39}, "notes_on_the_results": {"notes": ["By their coarse meshes of k-points, the list's energies can be several meV off.", "Spins are opposed in half of the Ni2–Ni2 pairs at 3.48 Å and in all at 4.93 Å. The spins form alternating (101) layers, 3.4 Å apart. The pairs that S bridges at over 140° are Ni–S–Ni at 4.93 Å (158°), all opposed. Only some starts reach its moments, and DFT often gives such a metal moments that the real one lacks, so this one's may not be real.", "This is the lowest state found from seven collinear starts. The list's distances and energies, per magnetic atom, are from rougher runs with fewer k-points, on the structure relaxed from parallel spins. With the full k-points, and relaxed only where that promised a gain, this state lies 5.6 meV per magnetic atom below the state with weak moments. Relaxing this order promised next to no gain, so its structure is the one to which the parallel start relaxed. The atoms that count as magnetic here are 1/6 of the Ni."]}}